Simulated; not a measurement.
{"property": "XPS core-level shifts at a defect", "host": "monoclinic HfO₂", "formula": "HfO2", "space_group": "P2_1/c", "defect": "N on a site of O next to an interstitial Cu", "symbol": "N_O–Cu_i(+2)", "charge": 2, "series": ["Core-level shifts of Cu in monoclinic HfO₂", "Core-level shifts of N in monoclinic HfO₂", "Core-level shifts of the host's atoms around a guest on a site of O next to an interstitial Cu in monoclinic HfO₂"], "method": "Every value is calculated by DFT, and not measured, in the plane-wave PAW program VASP 6.6.1. The cell has 144 sites, on a lattice from r²SCAN in our DFT code, with one mean-value k-point, a cutoff of 410 eV, a finer grid for the density than usual and the PAW files Cu, Hf_sv_GW, N and O. The start is the lowest state of this charge in an earlier search of many sites, shapes and spins, in r²SCAN and HSE06. Its relaxation is in the meta-GGA r²SCAN, as a closed shell. That state's bonds, charges and core levels are used to choose at most three atoms, within 5.5 Å of the defect. On that structure, r²SCAN, the screened hybrid HSE06 and the GGA PBEsol give each one's binding energy as the difference of two total energies (ΔSCF), without and with a whole core hole. Its electron leaves the cell, the valence electrons relax, and the atoms and the other core electrons are held. The hole has no spin, and there is no spin–orbit coupling. Such an energy holds a constant of the PAW file, so only its shift is given, from a reference in the same supercell. Our own code aligns each cell with the perfect one by its far atoms' core levels, and takes out the potential of a charged defect's images, as Kumagai and Oba's point charges (Phys. Rev. B 89, 195205) in the crystal's calculated static permittivity. Bader charges are from critic2, with the smooth valence density summed in the whole density's basins, so they can differ from all-electron ones. The warm-ups start from neutral atoms' density, which in a charged cell draws a harmless warning from VASP's mixer (BRMIX).", "definitions": "A positive shift is to a higher binding energy. It's that between two peaks of one sample, with one Fermi level, in the limit of few defects. A defect that moves the Fermi level also moves all the peaks together, which isn't counted. A charged defect's own potential is counted, with no screening by free carriers or by a nearby defect of the other sign. The initial-state part is from the Kohn–Sham core level in the ground state, and the screening part is the rest, which is negative where the electrons screen the hole better than at the reference. The final state is the one that an SCF with a closed shell reached, and there are no satellites, widths or intensities. Few atoms lie beside a dilute defect, so a shift doesn't show that its peak could be seen. A small v is a vacancy.", "lab_check": "This method missed its lab check, whose mark was a mean miss of 25%. On 36 shifts of a host's atom with one or two known bonds changed, r²SCAN's mean miss was 0.63 eV, or 56% of the measured shifts' mean size (59% in HSE06 and 52% in PBEsol). Of the 34 that were measured at 0.3 eV or more, it gave 33 the right sign and 1 almost no shift, but it gave the smaller shift of Si–H in silicon the wrong sign. All are lines of O, C, Si, Ge or As, so no metal's line was checked, and none was measured at a lone defect in a bulk crystal. They are of the same bond at a surface, at an interface or in a film, where its strain, screening and charge differ. Our shift was too large in 13 of the 14 where our defect was charged (mostly O–H), and too small in 15 of the 22 where it was neutral. On 6 shifts between two forms of a guest, mostly in heavily doped or implanted samples, r²SCAN's mean miss was 2.55 eV (89%), with every sign right. Most of that miss is from two shifts in SiO₂ between forms of opposite charge, which it made about 2.5 times too large.", "known_error": "In our tests in r²SCAN, a cell about twice as large moved 35 shifts at 16 charged defects by a mean 0.02 eV (1.5% of their mean size) and at most 0.08, and 12 shifts at 6 neutral ones by a mean 0.04 eV (6%) and at most 0.15, at a deep defect in silicon. A cutoff of 600 eV with harder PAW files for the light elements moved 20 shifts by a mean 0.01 eV (0.7%). Like atoms' core levels in the perfect cells differ by up to 0.04 eV, and mostly by under 0.01, so a shift of under 0.1 eV means little. Searching 61 defects again, with three times the random moves, found a lower state at 7 of their 183 stable charges (4%).", "notes": ["In our tests on a few gas molecules, this PAW file for Hf, with its frozen core, made Hf 4f shifts from the HfO₂ molecule's line about 0.3 eV (19%) larger than all-electron ΔSCF's in PySCF."], "lines": [{"line": "Cu 2p", "atom": "Cu1", "which": "the defect's own Cu", "neighbours_in_r²SCAN": "1 N at 1.84 Å, 3 O at 1.84 to 1.89 Å and 2 Hf at 2.56 Å", "Bader_charge_in_r²SCAN_e": 1.02, "against": "the line of Cu_Hf(-3) in the same crystal", "note": "With the hole the lowest empty level lies only 0.10 eV in r²SCAN above the highest filled one, at this k-point, and the far atoms feel only part of the charge that they do of a hole in the perfect crystal (56% in r²SCAN). So some charge may have fallen towards that hole, or another final state may lie close by, and this shift is less sure.", "shift_eV": {"r²SCAN": 5.8, "HSE06": 6.39}, "no_value": {"PBEsol": "With the core hole, the far atoms feel about half of the usual charge or less, by a rough test of ours. So unless a filled defect level is only polarised, the valence band may have given the defect much of an electron, leaving a hole spread over the cell, whose energy this cell can't give."}, "agreement_between_methods": "The two methods agree on the sign. They span 0.59 eV, or 10% of their mean size.", "parts_in_r²SCAN_eV": {"initial_state": 7.74, "screening": -1.94}, "alignment_and_images_included_in_r²SCAN_eV": 1.1, "reference_sites_in_r²SCAN": [{"neighbours": "4 O at 1.96 to 2.48 Å", "Bader_charge_e": 0.78}]}, {"line": "N 1s", "atom": "N2", "which": "the defect's own N", "neighbours_in_r²SCAN": "1 Cu at 1.84 Å and 3 Hf at 2.15 to 2.20 Å", "Bader_charge_in_r²SCAN_e": -1.34, "against": "the line of N_O(-1) in the same crystal", "shift_eV": {"r²SCAN": 1.48, "HSE06": 1.66, "PBEsol": 1.39}, "agreement_between_methods": "The three methods agree on the sign. They span 0.27 eV, or 18% of their mean size.", "parts_in_r²SCAN_eV": {"initial_state": 1.85, "screening": -0.37}, "alignment_and_images_included_in_r²SCAN_eV": 0.63, "reference_sites_in_r²SCAN": [{"neighbours": "4 Hf at 2.10 to 2.17 Å and 4 O at 2.57 to 2.70 Å", "Bader_charge_e": -1.71}]}, {"line": "Hf 4f", "atom": "Hf7", "which": "the Hf whose bonds the defect changes most, or one of several such, which is on or near a site of its own, 2.2 Å from the nearest part of the defect", "neighbours_in_r²SCAN": "6 O at 2.04 to 2.22 Å, 1 N at 2.16 Å and 1 Cu at 2.56 Å", "Bader_charge_in_r²SCAN_e": 2.58, "against": "the line of Hf in the perfect crystal", "shift_eV": {"r²SCAN": 0.12, "HSE06": 0.16, "PBEsol": 0.1}, "agreement_between_methods": "The three methods don't settle the sign, as at least one is within 0.1 eV of zero. They span 0.06 eV, or 47% of their mean size.", "parts_in_r²SCAN_eV": {"initial_state": 0.23, "screening": -0.11}, "alignment_and_images_included_in_r²SCAN_eV": 0.45, "reference_sites_in_r²SCAN": [{"neighbours": "7 O at 2.04 to 2.25 Å", "Bader_charge_e": 2.66}]}], "structure_in_r²SCAN": {"shape": "One Cu lies between the sites, with 1 N at 1.84 Å, 3 O at 1.84 to 1.89 Å and 2 Hf at 2.56 Å. One N lies on a 3-fold site of O, with 1 Cu at 1.84 Å, 3 Hf at 2.15 to 2.20 Å and 4 O at 2.59 to 2.65 Å. Those two atoms are 1.84 Å apart. The site of O that holds N is of kind 2 of 2, which has 3 Hf at 2.04 to 2.14 Å in the perfect crystal.", "largest_force_eV_per_Å": 0.02, "triplet_above_the_closed_shell_at_this_structure_and_k_point_eV": 0.91, "nearest_and_most_shifted_atoms": {"columns": "atom, x, y and z (Å from the defect's middle), Bader charge (e), and initial-state shift (eV; Cu 2p, Hf 4f, N 1s and O 1s) from its own site in the perfect crystal, or for one of the defect's own atoms from its reference", "rows": ["Cu1 -0.250 0.793 0.396 +1.02 +7.74", "N2 0.250 -0.793 -0.395 -1.34 +1.85", "O3 -0.243 1.605 -1.260 -1.19 +1.59", "O4 -0.243 -0.002 2.069 -1.20 +1.61", "O5 -0.727 2.433 1.208 -1.24 +1.34", "Hf6 -1.500 -2.019 -0.668 +2.63 +0.23", "Hf7 1.701 0.560 -1.239 +2.58 +0.23", "Hf8 1.043 -1.624 1.476 +2.64 +0.42", "Hf9 -2.169 1.039 2.075 +2.61 +0.53", "O10 2.666 -0.464 0.477 -1.35 +0.37", "O11 -2.583 -0.427 0.555 -1.36 +0.46", "O12 -0.717 -2.649 1.231 -1.29 +0.36", "O13 2.092 2.043 0.271 -1.36 +0.44", "O14 0.764 -0.034 -3.046 -1.30 +0.42", "O15 -0.268 -3.456 -1.391 -1.29 +0.44", "O16 -2.124 -0.531 -2.075 -1.36 +0.36", "Hf17 -1.533 3.258 -0.675 +2.67 +0.64", "O18 3.117 -0.584 -2.169 -1.34 +0.56", "Hf19 0.568 0.644 4.105 +2.67 +0.54", "O20 -3.018 -0.510 3.175 -1.34 +0.61", "O21 -3.583 2.191 2.987 -1.34 +0.58"]}, "references": {"Cu_Hf(-3)": "One Cu lies 0.73 Å from a 7-fold site of Hf, with 4 O at 1.96 to 2.48 Å.", "N_O(-1)": "One N lies on a 4-fold site of O, with 4 Hf at 2.10 to 2.17 Å and 4 O at 2.57 to 2.70 Å. The site of O that holds N is of kind 1 of 2, which has 4 Hf at 2.14 to 2.25 Å in the perfect crystal."}, "primitive_cell_Å": ["5.1136 0.0000 -0.0068", "0.0000 5.1816 0.0000", "-0.8647 0.0000 5.2237"], "supercell_matrix": [[-1, 2, -1], [1, 2, 1], [2, -1, -1]], "nearest_image_Å": 12.4}, "run_times": ["r²SCAN relaxation in VASP, with core levels and a triplet's single point, 3 runs (144 to 145 atoms): 968 to 3,014 s each on 16 vCPUs (AMD EPYC, Intel Xeon).", "r²SCAN relaxation of the perfect cell in VASP, with core levels (144 atoms): 401 s on 16 vCPUs (AMD EPYC).", "r²SCAN single point in VASP, and its Bader charges in critic2, 4 runs (144 to 145 atoms): 276 to 543 s each on 16 vCPUs (AMD EPYC, Intel Xeon).", "r²SCAN single points without a core hole and with each, in VASP, from a semilocal warm-up, 5 runs (144 to 145 atoms): 392 to 1,600 s each on 16 vCPUs (AMD EPYC, Intel Xeon).", "HSE06 single point without a core hole, in VASP, from a semilocal warm-up, 4 runs (144 to 145 atoms): 1,545 to 2,070 s each on 16 vCPUs (AMD EPYC).", "HSE06 single point with a core hole, in VASP, from a semilocal warm-up, 8 runs (144 to 145 atoms): 1,078 to 4,427 s each on 16 vCPUs (AMD EPYC, Intel Xeon).", "PBEsol single points without a core hole and with each, in VASP, from a semilocal warm-up, 5 runs (144 to 145 atoms): 258 to 1,556 s each on 16 vCPUs (AMD EPYC, Intel Xeon).", "PBEsol single point without a core hole, in VASP, from a semilocal warm-up (144 atoms): 178 s on 16 vCPUs (AMD EPYC)."]}